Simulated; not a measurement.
{"formula": "Sc2Te3", "space_group": "Immm", "property": "refractive index and optical absorption", "method": {"name": "r²SCAN+rVV10 by independent particles, moved to HSE06's gap, without excitons, local fields, phonons or spin–orbit coupling", "program": "dft", "known_error": "In our tests on 54 crystals with direct gaps over 1.2 eV, it missed the refractive index measured below the gap by 3% on average, while Abbe numbers were about a quarter too high, and absorption near the edge was often only half the measured."}, "notes": ["If p, d or f levels of Te form a band edge, spin–orbit coupling mixes them, which can shrink the spread between polarisations.", "The remaining notes are on the crystal's structure and ground state.", "With spin–orbit coupling a gap in r²SCAN+rVV10 is usually too narrow, so it needn't be nearer the real one than the gap without."], "caution": "Some of these results are doubtful; see the notes after them.", "values": {"refractive_index_at_long_wavelengths": 3.31, "electronic_permittivity": 10.9, "refractive_index_at_589_nm": 4.28, "refractive_index_at_589_nm_by_polarisation": {"along a": 4.3, "along b": 4.43, "along c": 4.11}, "birefringence_at_long_wavelengths": 0.161, "birefringence_at_589_nm": 0.313, "abbe_number": null, "onset_of_direct_absorption_at_1_per_μm_eV": 1.39, "onset_above_band_gap_eV": 0.8, "onset_of_direct_absorption_at_10_per_μm_eV": 1.84, "direct_absorption_at_589_nm_per_μm": 15, "efficiency_of_an_ideal_solar_cell_0.5_μm_thick_by_direct_absorption_percent": 9.1}, "structure": {"cell": {"a": 4.085, "b": 5.829, "c": 12.594}, "sites": [["Sc", "4i", 0, 0, 0.1639], ["Te", "2b", 0, 0.5, 0.5], ["Te", "4j", 0.5, 0, 0.3276]], "relaxed_in": "r²SCAN+rVV10", "starting_structure": "a calculated one from the Alexandria database"}, "ground_state": {"method": "r²SCAN+rVV10", "program": "dft", "energy_above_hull_meV_per_atom": 36, "magnetic_order": "none"}, "notes_on_the_results": {"notes": ["Every transition is moved up by 0.48 eV, which makes the least direct gap 1.34 eV, as in HSE06. The band gap in HSE06 is 0.58 eV, and without phonons nothing is absorbed between the two.", "The transition across r²SCAN+rVV10's least direct gap, at Γ, is allowed: its Kane energy 2|p|²/m is 1.37 eV, as a mean over polarisations (4.1 along a, 0.00 along b and 0.00 along c).", "Some polarisation reaches 1 per μm at 1.34 eV, and at 1.60 eV all of them do, a spread of 0.26 eV. By axis, it is first reached at 1.34 eV along a, 1.60 eV along b and 1.59 eV along c.", "Up to 8 eV, the mean ε₂, smoothed by 0.1 eV, has peaks of 18 at 2.7 eV and 6.6 at 6.6 eV.", "Light of 589 nm lies above the direct gap, so the index there is the real part of a complex one, which we haven't tested and which can change fast with the wavelength. The mean index rises by 0.2788 from 656 to 486 nm, for an Abbe number of 11.8, which doesn't count, since the crystal absorbs at or near those wavelengths.", "Sunlight (AM1.5G) offers 63.1 mA/cm² above the band gap of 0.58 eV, of which a film 500 nm thick on a mirror, with no reflection at its front, absorbs 33.1 by direct transitions. With only the radiative loss of a perfect absorber with that gap, a film's efficiency would be 9.1%. With so indirect a gap a real film also absorbs with a phonon's help, as silicon does, and could be far more efficient.", "Spin–orbit coupling, which is left out, narrows the least direct gap by 0.30 eV, and may move the onsets by as much. A solar cell's efficiency could be far from this one.", "The onsets share the error of HSE06's gap. In our tests on 27 semiconductors to which it gave under 1 eV, HSE06 missed the measured gap by 0.2 eV on average.", "The remaining notes are on the crystal's structure and ground state.", "The crystal lies 36 meV per atom above another structure of this formula, a measured one (COD 9008008) in space group Fddd.", "In r²SCAN+rVV10, a gap as narrow as this crystal's is often half the real one, or less."]}, "run_times": {"this_property": ["HSE06 single point with band energies (5 atoms, 135 k-points, bands at 4 k-points): 19 s on 16 vCPUs (AMD EPYC).", "r²SCAN+rVV10 single point with independent-particle optics (5 atoms, 240 k-points, 120-point k-mesh for the optics, 72 bands, k·p interpolation between the k-points): 39 s on 4 vCPUs (AMD EPYC).", "r²SCAN+rVV10 single point with independent-particle optics (5 atoms, 240 k-points, 1 k-point for the optics, 19 empty bands): 21 s on 4 vCPUs (AMD EPYC).", "Together these used 9.1 vCPU-minutes."]}}